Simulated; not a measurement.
{"formula": "Ti6MoCu", "space_group": "I4/mmm", "property": "magnetic moments under pressure", "method": {"name": "r²SCAN, from cells of slightly less and more volume with the shape and atoms relaxed, at 0 K", "program": "dft", "known_error": "In our tests of r²SCAN on three strongly magnetic metals, the net moment's fall with pressure was within 12% of the measured one in two of them, but three times too small in YFe₂, and in 29 crystals whose d ln m/d ln V was 1 or more, another meta-GGA found no magnetic order in half, and typically differed by a factor of two in the rest."}, "notes": ["The remaining notes are on the crystal's structure and ground state.", "r²SCAN can give a metal moments that are too large, or that the real one lacks, and can choose the wrong order."], "caution": "Some of these results are doubtful; see the notes after them.", "values": {"log_moment_slope_with_log_volume": null, "hydrostatic_bulk_modulus_GPa": 119}, "structure": {"cell": {"a": 4.343, "c": 13.743}, "sites": [["Ti", "4e", 0, 0, 0.2446], ["Ti", "8g", 0, 0.5, 0.1138], ["Mo", "2a", 0, 0, 0], ["Cu", "2b", 0, 0, 0.5]], "relaxed_in": "r²SCAN", "starting_structure": "a calculated one from the Alexandria database"}, "ground_state": {"method": "r²SCAN", "program": "dft", "energy_above_hull_meV_per_atom": 49, "magnetic_order": "antiferromagnetic"}, "notes_on_the_results": {"notes": ["With 2% less and more volume (steps of 0.02 in ln V), and the shape and atoms relaxed, in the same magnetic order, the pressure changes by +2.41 and −2.34 GPa, which is a bulk modulus of 119 GPa. Each 1% of volume changes a by 0.31% and c by 0.37%.", "The integral of the spin density's size, which is 0.33 μB per atom, changes by −14.70% when squeezed and by +8.82% when stretched. Those make no single slope, as where the spin state changes. The squeezed side alone gives a d ln m/d ln V of 7.35 and the stretched side 4.41, and neither counts as a result."]}, "run_times": {"this_property": ["r²SCAN relaxation in a fixed cell, 7 runs (8 atoms, 800 k-points, spin-polarised): from 21 s (2 steps) to 70 s (3 steps) on 16 vCPUs, summing to 3.8 min."]}}